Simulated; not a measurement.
{"material": "amorphous Sn₅₈Zn₂₇W₁₅ oxide", "family": "amorphous oxide semiconductors", "design": {"base": "Sn", "second": "Zn", "second_percent": 27, "third": "W", "third_percent": 15, "fourth": null, "fourth_percent": 0}, "nominal_atomic_percent": {"O": 65.28, "Sn": 20.14, "W": 5.21, "Zn": 9.38}, "method": "One cell of this glass, which learned potentials quenched from the melt and DFT then relaxed. One cell's values scatter about the glass's. Springs kept the hot anions from pairing. So fast a quench leaves more disorder than a real glass has, and the composition may really crystallise or unmix. VASP then calculated the cells in r²SCAN+rVV10 at one k-point, without spin. A cell counts as relaxed if no force is over 0.15 eV/Å. A learned potential proposes how the ions follow a strain or a field, and directions in which it slides are pinned. That can leave one cell's modulus a fifth too high. The moduli are Voigt's averages, an upper bound. Neighbours are counted within 1.32 times the cation's usual distance to its three nearest anions, and their means are over the cations. The mean bond length averages each kind of bond's median. The formation energy is from the elements' crystals and molecules, whose runs had their own cutoff and k-meshes, with no correction. The electrons' responses are plain r²SCAN's. ε∞ is from our DFT code, by perturbation theory on a 3×3×3 mesh, with the cells as VASP had relaxed them. The ions' part of κ is VASP's, with Born charges from a finite field at one k-point. The spectrum is VASP's, of independent electrons on a 3×3×3 mesh, with the empty bands raised by HSE06's shift. Tauc's line is fitted where α is 30,000 to 200,000 per cm, and no gap is given where it ends well below the cells' lowest transitions. The index is at 633 nm, from our DFT code's ε∞, with that spectrum's dispersion.", "check_against_measurements": {"summary": "Against measurements on dense films and bulk glasses of oxides and oxynitrides, this method's mean error, and its root-mean-square error in a change, were: density 1% low and 5% (45 cases); Young's modulus 18% low and 21% (29 cases); index 1% high and 3% (34 cases); dielectric constant κ 3% low and 37% (76 cases); Tauc gap 13% low and 23% (31 cases, and 1 with no value). Over amorphous materials of all sorts, they were 1% high and 2% for 50 bond lengths, and 1% high and 13% for 53 coordination numbers. No formation energy or thermal conductivity was compared. Those cases had ε∞ from VASP's finite field at one k-point, so the index and κ with our DFT code's ε∞ haven't been compared with measurements.", "properties": {"density": {"bar": "met", "least_change_taken_as_resolved": "12%"}, "Young's modulus": {"bar": "missed, with an error in a change of 21% (23% among films), against a bar of 11% and 64% for predicting no change", "least_change_taken_as_resolved": "26%"}, "refractive index": {"bar": "missed, with an error in a change of 4.1% among films, against a bar of 3.5% and 19% for predicting no change", "least_change_taken_as_resolved": "7%"}, "dielectric constant κ": {"bar": "missed, with an error in a change of 37% (45% among films), against a bar of 15% and 90% for predicting no change", "least_change_taken_as_resolved": "57%"}, "mean bond length": {"bar": "missed, with an error in a change of 2.7% among films, against a bar of 2% and 22% for predicting no change", "least_change_taken_as_resolved": "4%"}, "mean coordination number": {"bar": "missed, with an error in a change of 13% (15% among films), against a bar of 10% and 69% for predicting no change", "least_change_taken_as_resolved": "17%"}}}, "atoms_in_the_cell": {"O": 67, "Sn": 20, "W": 6, "Zn": 9}, "density_g_per_cm3": 6.609, "youngs_modulus_gpa": 111.725, "mean_coordination": 5.457, "mean_bond_length_angstrom": 2.021, "formation_energy_ev_per_atom": -1.823, "static_dielectric_constant": 16.472, "refractive_index": 2.142, "tauc_gap_ev": 2.984, "bulk_modulus_gpa": 103.498, "shear_modulus_gpa": 42.317, "electronic_dielectric_constant": 4.363, "hse06_gap_between_levels_at_gamma_ev": 2.777, "failures": [], "structure_from_the_learned_potential": {"cubic_cell_side_angstrom": 10.922, "positions_angstrom": {"O": [[10.602, 1.353, 9.847], [10.417, 6.814, 4.088], [6.985, 4.313, 7.316], [3.396, 6.449, 7.439], [5.963, 1.868, 2.261], [5.599, 9.249, 4.736], [3.77, 3.63, 2.952], [4.096, 6.035, 0.125], [7.257, 7.172, 4.056], [9.433, 4.155, 3.146], [8.634, 7.217, 7.444], [9.626, 3.945, 0.398], [0.975, 1.599, 7.336], [6.182, 0.415, 7.086], [2.009, 3.815, 0.785], [7.69, 1.321, 0.112], [2.113, 0.834, 0.855], [2.643, 0.088, 5.594], [8.524, 9.784, 4.188], [1.081, 9.423, 10.408], [7.916, 9.42, 6.663], [10.177, 0.064, 6.156], [5.397, 0.155, 0.091], [3.59, 0.55, 8.9], [4.985, 9.118, 7.93], [2.242, 8.829, 7.979], [6.005, 6.835, 6.54], [0.627, 0.192, 3.634], [7.192, 9.654, 9.387], [8.002, 5.392, 9.491], [5.067, 3.051, 6.153], [0.163, 6.037, 1.022], [4.128, 2.436, 0.354], [9.634, 10.578, 1.033], [4.346, 5.438, 5.016], [5.464, 0.692, 4.531], [0.075, 8.779, 2.348], [8.911, 4.776, 5.616], [7.164, 9.108, 1.732], [1.846, 6.909, 9.756], [9.954, 7.448, 10.124], [0.585, 8.685, 5.433], [3.307, 8.159, 4.981], [1.071, 2.498, 2.683], [9.053, 7.036, 1.932], [2.354, 3.737, 8.853], [2.044, 3.041, 5.502], [8.57, 2.038, 8.285], [0.227, 7.319, 7.618], [1.278, 5.459, 5.99], [5.835, 1.975, 9.144], [7.846, 1.727, 5.602], [8.77, 1.493, 3.113], [6.876, 3.542, 3.962], [1.095, 5.06, 3.275], [5.762, 7.084, 9.232], [5.296, 7.088, 2.628], [2.221, 7.155, 2.437], [4.807, 4.473, 8.836], [7.055, 6.279, 0.802], [3.838, 8.766, 10.675], [10.345, 9.621, 8.387], [3.759, 9.496, 2.294], [6.497, 3.735, 0.279], [10.364, 2.771, 5.131], [10.455, 4.328, 8.127], [3.454, 1.216, 3.158]], "Sn": [[10.663, 4.89, 4.721], [5.046, 2.572, 4.084], [7.054, 10.642, 5.303], [9.852, 10.498, 2.963], [1.219, 3.688, 7.29], [6.777, 2.317, 7.326], [8.777, 5.215, 7.574], [5.937, 5.368, 10.232], [0.924, 1.255, 5.247], [5.525, 10.823, 8.959], [10.14, 0.783, 8.029], [3.83, 7.639, 1.399], [3.787, 7.759, 8.942], [9.131, 5.836, 0.184], [9.87, 8.86, 6.508], [5.025, 5.038, 6.917], [1.905, 7.474, 6.34], [5.169, 7.291, 4.75], [3.851, 10.269, 4.147], [6.883, 8.171, 7.92]], "W": [[8.557, 2.882, 4.171], [0.496, 8.129, 9.333], [0.404, 7.056, 2.529], [7.289, 7.451, 2.298], [6.016, 1.989, 0.522], [2.61, 2.368, 1.812]], "Zn": [[0.143, 3.976, 1.698], [3.803, 2.512, 9.237], [0.392, 0.154, 0.193], [3.578, 10.555, 0.577], [2.496, 5.039, 10.295], [7.964, 10.236, 0.139], [2.69, 4.595, 4.321], [9.07, 2.501, 10.219], [2.708, 10.68, 7.464]]}}, "structure_relaxed_by_dft": {"cubic_cell_side_angstrom": 10.888, "positions_angstrom": {"O": [[10.587, 1.341, 9.805], [10.364, 6.786, 4.074], [6.954, 4.306, 7.292], [3.378, 6.415, 7.398], [5.945, 1.861, 2.268], [5.613, 9.213, 4.714], [3.756, 3.636, 2.924], [4.074, 5.978, 0.191], [7.271, 7.093, 4.07], [9.369, 4.102, 3.105], [8.606, 7.211, 7.335], [9.575, 3.946, 0.363], [1.018, 1.584, 7.31], [6.087, 0.438, 7.074], [1.967, 3.79, 0.762], [7.699, 1.329, 0.142], [2.102, 0.814, 0.888], [2.637, 0.077, 5.582], [8.61, 9.672, 4.33], [1.075, 9.428, 10.311], [7.864, 9.48, 6.739], [10.161, 0.127, 6.088], [5.402, 0.138, 0.119], [3.551, 0.538, 8.945], [4.972, 9.088, 7.9], [2.221, 8.817, 7.922], [5.986, 6.814, 6.542], [0.656, 0.162, 3.601], [7.162, 9.601, 9.402], [7.967, 5.425, 9.434], [5.021, 3.037, 6.155], [0.204, 6.027, 0.962], [4.11, 2.427, 0.38], [9.601, 10.542, 1.049], [4.362, 5.41, 4.981], [5.454, 0.683, 4.508], [0.096, 8.746, 2.322], [8.848, 4.742, 5.569], [7.228, 9.11, 1.836], [1.863, 6.919, 9.721], [9.895, 7.459, 10.05], [0.584, 8.668, 5.38], [3.31, 8.139, 4.967], [1.057, 2.483, 2.691], [9.059, 6.955, 1.916], [2.331, 3.757, 8.828], [2.083, 3.025, 5.46], [8.536, 2.0, 8.255], [0.259, 7.223, 7.578], [1.295, 5.424, 5.924], [5.819, 1.963, 9.159], [7.815, 1.718, 5.619], [8.718, 1.411, 3.164], [6.832, 3.528, 3.966], [1.057, 5.033, 3.232], [5.708, 7.05, 9.207], [5.303, 7.093, 2.633], [2.229, 7.098, 2.457], [4.793, 4.439, 8.824], [7.018, 6.314, 0.793], [3.848, 8.729, 10.641], [10.335, 9.572, 8.247], [3.745, 9.47, 2.286], [6.483, 3.737, 0.299], [10.349, 2.767, 5.097], [10.409, 4.282, 8.039], [3.435, 1.227, 3.188]], "Sn": [[10.609, 4.866, 4.692], [5.007, 2.566, 4.083], [7.01, 10.618, 5.328], [9.832, 10.426, 2.974], [1.244, 3.681, 7.238], [6.734, 2.316, 7.331], [8.741, 5.215, 7.522], [5.888, 5.355, 10.23], [0.954, 1.272, 5.186], [5.49, 10.781, 8.95], [10.135, 0.78, 7.983], [3.82, 7.611, 1.405], [3.746, 7.749, 8.893], [9.119, 5.843, 0.145], [9.77, 8.916, 6.314], [4.991, 5.023, 6.91], [1.887, 7.453, 6.299], [5.169, 7.263, 4.749], [3.834, 10.23, 4.137], [6.872, 8.136, 7.931]], "W": [[8.511, 2.857, 4.169], [0.477, 8.126, 9.234], [0.399, 7.014, 2.505], [7.3, 7.416, 2.324], [6.016, 1.977, 0.523], [2.607, 2.371, 1.809]], "Zn": [[0.112, 3.935, 1.675], [3.756, 2.514, 9.25], [0.393, 0.156, 0.217], [3.55, 10.519, 0.537], [2.422, 5.069, 10.285], [7.915, 10.206, 0.181], [2.677, 4.624, 4.278], [9.053, 2.499, 10.152], [2.638, 10.715, 7.475]]}}, "run_times": ["r²SCAN response to a field in our DFT code, 4 runs (98 to 102 atoms): 28 to 39 s each on one H100."]}